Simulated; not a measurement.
{"formula": "BiSbTeSe2", "space_group": "R3m", "property": "relaxed structure and ground state", "method": {"name": "r²SCAN", "program": "dft", "spin_orbit_shift_from": {"band gap": "r²SCAN+SOC", "formation energy": "r²SCAN+SOC"}, "in_general": "The crystal is relaxed with density functional theory in a plane-wave PAW code, using r²SCAN, a meta-GGA functional, with spin. DFT starts from a learned potential's guess (PET-MAD or PET-OMat) where that lies near the starting structure, and from the starting structure too where the guess goes far. A few collinear magnetic orders are tried wherever a moment survives, and the relaxation keeps the starting symmetry unless such an order lowers it. All this is at 0 K, for perfectly ordered crystals, without zero-point energy, spin–orbit coupling, a Hubbard U or long-range dispersion forces.", "caveats": ["The real crystal has Bi and Sb mixed on one site, and Te and Se on another. This is an ordered model of it, with one element in each plane."]}, "structure": {"cell": {"a": 4.194, "c": 30.693}, "sites": [["Bi", "3a", 0, 0, 0], ["Sb", "3a", 0, 0, 0.2114], ["Te", "3a", 0, 0, 0.8216], ["Se", "3a", 0, 0, 0.3836], ["Se", "3a", 0, 0, 0.6047]], "relaxed_in": "r²SCAN", "starting_structure": "a calculated one, made by putting other elements into a structure from the Materials Project or the Crystallography Open Database and relaxing it with the learned potential PET-OMat", "before_relaxation": {"space_group": "R3m", "cell": {"a": 4.245, "c": 30.611}, "sites": [["Bi", "3a", 0, 0, 0], ["Sb", "3a", 0, 0, 0.2125], ["Te", "3a", 0, 0, 0.8232], ["Se", "3a", 0, 0, 0.3838], ["Se", "3a", 0, 0, 0.6046]]}}, "values": {"volume_Å3_per_atom": 31.17, "density_g_per_cm3": 6.57, "formation_energy_eV_per_atom": -0.313, "cohesive_energy_eV_per_atom": 2.74, "band_gap_eV": 0.75, "least_direct_gap_eV": 0.75, "formation_energy_with_spin_orbit_eV_per_atom": -0.256, "band_gap_with_spin_orbit_eV": 0.21, "magnetic_order": "none"}, "notes_on_the_results": {"notes": ["Relaxed BiSbTeSe₂: space group R3m, 5 atoms in the primitive cell, 31.17 Å³ per atom, 6.57 g/cm³", "Neighbours: Bi has 6 Se (3 at 2.87 and 3 at 3.08 Å) [BiSe₆ octahedron, angles 86 to 94°]. Sb has 3 Te at 2.98 Å and 3 Se at 3.04 Å [SbTe₃Se₃ octahedron]. Te has 3 Sb at 2.98 Å. Se1 has 3 Bi at 2.87 Å. Se2 has 3 Sb at 3.04 Å and 3 Bi at 3.08 Å.", "The strongest bonds, judged by their lengths, form layers, and the shortest contact between those is Te–Se at 4.02 Å.", "Formation energy: −0.313 eV per atom, from rhombohedral Bi (space group R-3m), rhombohedral Sb (space group R-3m), trigonal Te (space group P3_121) and trigonal Se (space group P3_121).", "Magnetism: no moments survive from a start with parallel spins.", "Band gap (r²SCAN): 0.75 eV, direct, at Γ.", "Band gap in r²SCAN, with spin–orbit coupling: 0.21 eV, against 0.75 eV without it. With it the gap is direct, or nearly so. The gaps alone don't show whether the coupling has inverted the bands.", "In r²SCAN the coupling raises the formation energy by 0.057 eV per atom, to −0.256."]}, "run_times": {"this_calculation": ["r²SCAN single point, 2 runs (5 atoms, 100 k-points): 6 s and 11 s (spin-polarised) on 4 vCPUs (AMD EPYC).", "r²SCAN relaxation, 2 runs (5 atoms): 21 s (121 k-points, 8 steps) and 31 s (338 k-points, 7 steps) on 4 vCPUs (AMD EPYC).", "r²SCAN single point with band energies, 3 runs (5 atoms, 169 k-points): from 7 s (bands at 14 k-points) to 14 s (bands at 88 k-points) on 4 vCPUs (AMD EPYC), summing to 29 s.", "r²SCAN+SOC single point with band energies (5 atoms, 100 k-points, bands at 8 k-points): 14 s on 4 vCPUs (AMD EPYC).", "r²SCAN+SOC single point with band energies (5 atoms, 100 k-points, with a search for the band edges over many further k-points): 12 s on 16 vCPUs (Intel Xeon).", "Together these used 11 vCPU-minutes."]}}